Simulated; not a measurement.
{"material": "amorphous Ta₈₁Bi₁₂Zr₇ oxide", "family": "optical oxide films and glasses", "design": {"base": "Ta", "second": "Bi", "second_percent": 12, "third": "Zr", "third_percent": 7, "fourth": null, "fourth_percent": 0}, "nominal_atomic_percent": {"Bi": 3.59, "O": 70.1, "Ta": 24.22, "Zr": 2.09}, "method": "One cell of this glass, which learned potentials quenched from the melt and DFT then relaxed. One cell's values scatter about the glass's. Springs kept the hot anions from pairing. So fast a quench leaves more disorder than a real glass has, and the composition may really crystallise or unmix. VASP then calculated the cells in r²SCAN+rVV10 at one k-point, without spin. A cell counts as relaxed if no force is over 0.15 eV/Å. A learned potential proposes how the ions follow a strain or a field, and directions in which it slides are pinned. That can leave one cell's modulus a fifth too high. The moduli are Voigt's averages, an upper bound. Neighbours are counted within 1.32 times the cation's usual distance to its three nearest anions, and their means are over the cations. The mean bond length averages each kind of bond's median. The formation energy is from the elements' crystals and molecules, whose runs had their own cutoff and k-meshes, with no correction. The electrons' responses are plain r²SCAN's. The spectrum is of independent electrons on a finer mesh, with the empty bands raised by HSE06's shift. Tauc's line is fitted where α is 30,000 to 200,000 per cm, and no gap is given where it ends well below the cells' lowest transitions. The index is at 633 nm, from ε∞ in a finite field, with that spectrum's dispersion.", "check_against_measurements": {"summary": "Against measurements on dense films and bulk glasses of oxides and oxynitrides, this method's mean error, and its root-mean-square error in a change, were: density 1% low and 5% (45 cases); Young's modulus 18% low and 21% (29 cases); index 1% high and 3% (34 cases); dielectric constant κ 3% low and 37% (76 cases); Tauc gap 13% low and 23% (31 cases, and 1 with no value). Over amorphous materials of all sorts, they were 1% high and 2% for 50 bond lengths, and 1% high and 13% for 53 coordination numbers. No formation energy or thermal conductivity was compared.", "properties": {"density": {"bar": "met", "least_change_taken_as_resolved": "12%"}, "Young's modulus": {"bar": "missed, with an error in a change of 21% (23% among films), against a bar of 11% and 64% for predicting no change", "least_change_taken_as_resolved": "26%"}, "refractive index": {"bar": "missed, with an error in a change of 4.1% among films, against a bar of 3.5% and 19% for predicting no change", "least_change_taken_as_resolved": "7%"}, "dielectric constant κ": {"bar": "missed, with an error in a change of 37% (45% among films), against a bar of 15% and 90% for predicting no change", "least_change_taken_as_resolved": "57%"}, "Tauc gap": {"bar": "missed, with an error in a change of 23%, against a bar of 9% and 39% for predicting no change", "least_change_taken_as_resolved": "26%"}, "mean bond length": {"bar": "missed, with an error in a change of 2.7% among films, against a bar of 2% and 22% for predicting no change", "least_change_taken_as_resolved": "4%"}, "mean coordination number": {"bar": "missed, with an error in a change of 13% (15% among films), against a bar of 10% and 69% for predicting no change", "least_change_taken_as_resolved": "17%"}}}, "atoms_in_the_cell": {"Bi": 4, "O": 70, "Ta": 24, "Zr": 2}, "density_g_per_cm3": 7.88, "youngs_modulus_gpa": 93.443, "mean_coordination": 5.933, "mean_bond_length_angstrom": 2.031, "formation_energy_ev_per_atom": -2.918, "static_dielectric_constant": 25.441, "refractive_index": 2.195, "tauc_gap_ev": 4.548, "bulk_modulus_gpa": 74.72, "shear_modulus_gpa": 36.174, "electronic_dielectric_constant": 4.603, "hse06_gap_between_levels_at_gamma_ev": 4.62, "failures": [], "structure_from_the_learned_potential": {"cubic_cell_side_angstrom": 11.208, "positions_angstrom": {"Bi": [[5.333, 8.537, 4.318], [5.125, 1.184, 7.213], [2.534, 9.407, 0.108], [8.234, 4.19, 6.823]], "O": [[6.929, 9.825, 2.141], [9.348, 6.804, 2.098], [4.401, 4.769, 8.66], [6.467, 4.923, 3.506], [8.62, 7.91, 6.47], [4.58, 9.667, 0.533], [5.946, 4.102, 6.043], [3.09, 2.94, 1.232], [8.952, 5.258, 11.206], [4.133, 7.129, 8.107], [3.211, 4.837, 6.251], [6.715, 5.846, 7.673], [1.689, 8.708, 2.174], [2.391, 9.064, 7.123], [1.244, 4.667, 4.385], [3.482, 5.426, 2.271], [9.047, 4.12, 2.422], [11.069, 10.7, 0.352], [0.352, 11.11, 2.966], [2.803, 0.456, 4.059], [8.843, 9.05, 0.304], [10.21, 2.082, 1.756], [4.771, 7.649, 2.565], [1.677, 5.234, 8.375], [0.022, 7.605, 4.637], [4.705, 10.449, 6.557], [6.947, 0.341, 8.014], [7.293, 7.181, 10.112], [4.05, 6.963, 11.057], [9.183, 0.279, 9.565], [10.001, 10.248, 6.679], [2.993, 2.314, 9.599], [5.264, 4.504, 0.399], [9.342, 6.219, 8.224], [6.97, 0.252, 10.959], [8.731, 2.661, 10.848], [0.465, 2.351, 10.95], [11.053, 4.661, 10.0], [10.601, 1.916, 4.521], [6.381, 8.689, 7.71], [6.942, 6.527, 1.427], [7.111, 2.244, 2.845], [10.339, 7.395, 10.388], [0.37, 4.601, 1.425], [7.448, 10.118, 5.18], [1.131, 0.453, 6.755], [2.708, 4.55, 10.606], [8.992, 5.82, 4.827], [1.929, 2.479, 5.537], [1.51, 2.124, 2.829], [2.371, 0.287, 1.094], [5.875, 2.408, 9.826], [8.774, 0.404, 3.281], [10.989, 5.202, 6.541], [3.824, 9.921, 9.301], [0.086, 7.709, 7.443], [7.383, 7.801, 3.826], [4.321, 2.86, 3.514], [4.799, 1.437, 0.752], [9.829, 9.109, 3.011], [4.932, 0.134, 2.796], [1.66, 7.267, 9.75], [0.841, 2.985, 7.811], [5.935, 1.553, 5.363], [8.074, 2.626, 8.135], [0.964, 10.006, 5.051], [4.987, 6.92, 5.631], [8.162, 3.08, 4.936], [0.318, 9.901, 9.067], [8.787, 9.009, 8.783]], "Ta": [[1.46, 4.173, 6.212], [4.159, 9.095, 7.759], [8.199, 9.885, 3.479], [7.667, 1.641, 9.708], [1.106, 0.924, 4.779], [7.664, 7.347, 8.301], [3.192, 6.082, 9.524], [0.45, 9.145, 3.446], [8.607, 7.103, 0.366], [10.184, 6.887, 6.004], [5.757, 10.933, 1.078], [10.033, 3.85, 0.571], [0.627, 9.93, 7.185], [9.874, 9.898, 10.142], [4.339, 3.032, 10.86], [3.523, 1.407, 2.502], [0.538, 0.95, 1.282], [4.895, 5.495, 6.871], [4.912, 6.202, 1.366], [7.985, 6.043, 3.223], [1.386, 3.371, 9.522], [11.198, 6.413, 9.01], [6.104, 3.035, 4.201], [9.066, 2.343, 3.407]], "Zr": [[8.041, 10.087, 7.107], [1.919, 4.221, 2.55]]}}, "structure_relaxed_by_dft": {"cubic_cell_side_angstrom": 11.095, "positions_angstrom": {"Bi": [[5.281, 8.681, 4.27], [4.874, 1.115, 7.224], [2.502, 9.283, 0.034], [8.153, 4.244, 6.787]], "O": [[6.896, 9.625, 2.079], [9.312, 6.716, 2.057], [4.313, 4.682, 8.503], [6.222, 4.954, 3.223], [8.558, 7.947, 6.363], [4.581, 9.463, 0.415], [5.811, 4.295, 5.823], [2.984, 2.814, 1.223], [8.801, 5.199, 11.039], [4.185, 7.073, 8.256], [3.099, 4.994, 6.067], [6.614, 5.851, 7.566], [1.736, 8.596, 2.082], [2.385, 8.814, 6.98], [0.966, 4.588, 4.377], [3.427, 5.27, 2.443], [8.887, 4.112, 2.404], [10.951, 10.6, 0.379], [0.37, 10.98, 2.957], [2.804, 0.343, 4.031], [8.801, 9.003, 0.3], [10.137, 2.11, 1.795], [4.694, 7.555, 2.612], [1.69, 5.104, 8.288], [0.067, 7.508, 4.574], [4.624, 10.315, 6.303], [6.809, 0.416, 7.926], [7.176, 7.197, 10.02], [4.014, 6.739, 0.038], [9.142, 0.304, 9.357], [9.985, 10.263, 6.671], [2.944, 2.187, 9.431], [5.182, 4.377, 0.427], [9.178, 6.186, 8.098], [6.953, 0.171, 10.796], [8.61, 2.575, 10.817], [0.427, 2.274, 10.816], [10.89, 4.553, 9.855], [10.474, 1.832, 4.56], [6.34, 8.731, 7.614], [6.924, 6.529, 1.403], [7.01, 2.196, 2.832], [10.228, 7.293, 10.215], [0.362, 4.546, 1.393], [7.386, 10.088, 5.123], [1.348, 0.433, 6.736], [2.654, 4.388, 10.504], [8.886, 5.746, 4.804], [2.023, 2.483, 5.46], [1.5, 2.039, 2.878], [2.364, 0.223, 1.082], [5.785, 2.358, 9.663], [8.7, 0.363, 3.199], [10.863, 5.213, 6.672], [3.821, 9.933, 9.038], [0.074, 7.69, 7.378], [7.363, 7.718, 3.82], [4.249, 2.793, 3.473], [4.779, 1.363, 0.754], [9.793, 8.98, 2.926], [4.924, 0.005, 2.764], [1.644, 7.115, 9.671], [0.749, 2.905, 7.661], [5.794, 1.675, 5.429], [8.169, 2.638, 8.088], [0.924, 9.892, 5.035], [4.755, 7.269, 5.844], [8.038, 3.132, 4.867], [0.448, 9.798, 9.042], [8.722, 8.949, 8.676]], "Ta": [[1.427, 4.137, 6.156], [4.176, 8.955, 7.566], [8.151, 9.702, 3.435], [7.577, 1.619, 9.567], [1.119, 0.896, 4.769], [7.56, 7.36, 8.218], [3.207, 5.995, 9.566], [0.51, 9.038, 3.38], [8.56, 7.07, 0.313], [10.058, 6.862, 5.925], [5.735, 10.731, 1.007], [9.902, 3.814, 0.523], [0.72, 9.819, 7.139], [9.832, 9.824, 10.011], [4.25, 2.94, 10.762], [3.514, 1.302, 2.496], [0.556, 0.967, 1.277], [4.769, 5.573, 6.811], [4.943, 5.998, 1.613], [7.941, 5.935, 3.123], [1.351, 3.26, 9.37], [0.008, 6.275, 8.815], [6.003, 3.054, 4.187], [8.945, 2.287, 3.382]], "Zr": [[8.028, 10.119, 7.04], [1.836, 4.123, 2.598]]}}, "run_times": ["melt and quench on the learned potential PET-MAD-S 1.6 (with VASP's single points, to correct its pressure), 6 runs (100 to 101 atoms): 6,438 to 7,139 s each on 4 vCPUs (AMD EPYC).", "r²SCAN+rVV10 relaxation in VASP, 6 runs (100 to 101 atoms): 887 to 2,314 s each on 16 vCPUs (AMD EPYC, Intel Xeon).", "r²SCAN response to a field in VASP, 4 runs (100 to 101 atoms): 1,849 to 3,669 s each on 16 vCPUs (AMD EPYC).", "r²SCAN+rVV10 force constants in VASP, 4 runs (100 to 101 atoms): 506 to 1,088 s each on 16 vCPUs (AMD EPYC, Intel Xeon).", "r²SCAN+rVV10 elastic constants in VASP, 6 runs (100 to 101 atoms): 853 to 2,043 s each on 16 vCPUs (AMD EPYC, Intel Xeon).", "HSE06 levels in VASP, 4 runs (100 to 101 atoms): 364 to 469 s each on 16 vCPUs (AMD EPYC, Intel Xeon).", "r²SCAN optical spectrum in VASP, 4 runs (100 to 101 atoms): 883 to 1,044 s each on 16 vCPUs (AMD EPYC).", "r²SCAN response to a field in VASP (again, by damped steps, as the Born charges had missed their sum rule), 2 runs (100 atoms): 2,711 to 4,376 s each on 16 vCPUs (AMD EPYC, Intel Xeon)."]}